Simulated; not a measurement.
{"formula": "CsAgNpBr5", "space_group": "C2/c", "property": "magnetic ground state among collinear orders", "method": {"name": "r²SCAN+U (U = 1 eV on Np)", "program": "dft", "known_error": "Our tests don't give its error for the magnetic order of a compound of Np or Pu, and it can choose the wrong order, or give one to a crystal that really has none."}, "notes": ["The moments are spins alone, and a site's is that within a sphere whose radius is about 0.4 of its atom's shortest bond.", "The values with spin–orbit coupling rest on a further run, with no atom moved and the spins started along c. All the others leave it out. A small change in an actinide's spin doesn't show that the coupling matters little.", "The moments on neptunium are the spins alone, without the orbital moment, which opposes the spin and is usually as large or larger. The real moments on neptunium, and their order, may be quite different, or they may vanish.", "With spin–orbit coupling a gap in r²SCAN+U is usually too narrow, so it needn't be nearer the real one than the gap without."], "caution": "Some of these results are doubtful; see the notes after them.", "structure": {"cell": {"a": 9.515, "b": 13.143, "c": 10.857, "beta": 109.79}, "sites": [["Cs", "4e", 0, 0.3548, 0.25], ["Ag", "4e", 0, 0.6879, 0.25], ["Np", "4a", 0, 0, 0], ["Br", "4e", 0, 0.0798, 0.25], ["Br", "8f", 0.1087, 0.2017, 0.5938], ["Br", "8f", 0.1957, 0.4276, 0.9424]], "relaxed_in": "r²SCAN+U (U = 1 eV on Np)", "starting_structure": "a calculated one from the Alexandria database"}, "values": {"magnetic_order": "antiferromagnetic", "kind_of_order_is_decided_in_this_method": true, "net_moment_μB_per_formula_unit": 0.0, "site_moments_μB": {"Np": [3.78, -3.78]}, "with_spin_orbit": {"sizes_of_spin_moments_μB": {"Np": 3.65}}, "without_it_on_the_same_k_points": {"sizes_of_spin_moments_μB": {"Np": 3.78}}, "list_of_orders": [{"order": "the ground state's order (spins opposed in all of the Np–Np pairs at 5.43 Å and none at 8.11 Å)", "energy_meV_per_magnetic_atom": -0.5}, {"order": "spins opposed in all of the Np–Np pairs at 5.43 Å and all at 8.11 Å", "energy_meV_per_magnetic_atom": -0.5}, {"order": "spins opposed in half of the Np–Np pairs at 5.43 Å and none at 8.11 Å", "energy_meV_per_magnetic_atom": -0.3}, {"order": "spins opposed in half of the Np–Np pairs at 5.43 Å and all at 8.11 Å", "energy_meV_per_magnetic_atom": -0.2}, {"order": "parallel spins", "energy_meV_per_magnetic_atom": 0}]}, "ground_state": {"method": "r²SCAN+U", "program": "dft", "energy_above_hull_meV_per_atom": 39}, "notes_on_the_results": {"notes": ["By their coarse meshes of k-points, the list's energies can be several meV off.", "The lowest orders that were compared lie within 1 meV per magnetic atom of each other, so in this method the crystal would order only below about 10 K, if at all, unless other pairs of spins couple more strongly.", "Spins are opposed in all of the Np–Np pairs at 5.43 Å. The spins form alternating (001) layers, 5.1 Å apart.", "This is the lowest state found from seven collinear starts. The list's distances and energies, per Np, are from rougher runs with fewer k-points, on the structure relaxed from parallel spins. With the full k-points, and relaxed only where that promised a gain, this state lies 0.6 meV per Np below parallel spins. Relaxing this order promised next to no gain, so its structure is the one to which the parallel start relaxed. The list leaves out further states, from +0.1 up.", "The electrons with a U may settle in several states, and this is the lowest that a search found in this cell."]}}